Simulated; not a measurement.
{"formula": "BaAg2SnTeSe3", "space_group": "P1", "property": "electronic permittivity and Born charges", "method": {"name": "HSE06 perturbation theory, with the ions held, on the structure from r²SCAN+rVV10", "program": "dft", "known_error": "In our tests of HSE06 on 19 crystals without moments, the electronic permittivity was typically 2% from the measured one, and at worst 35% too low."}, "notes": ["The indices and the reflectance, at normal incidence, hold well below the gap and above the vibrations, and the polarisability is by Clausius and Mossotti's relation. A single permittivity is a mean over directions, and the single index and the reflectance follow from the mean electronic permittivity. The principal indices are listed lowest first, and the birefringence is their spread.", "Tensors have x along a and y in the plane of a and b, and a Born tensor is that of the atom at its site's listed position, with a row for each direction of the field. An element's sites are numbered in the structure's order.", "The structure's stability wasn't tested in HSE06.", "The values leave out spin–orbit coupling.", "The remaining notes are on the crystal's structure and ground state.", "r²SCAN+rVV10 puts Cu's and Ag's filled d levels too high, so such a compound's gap is typically 0.6 to 1.1 eV too narrow, and can close."], "caution": "Some of these results are doubtful; see the notes after them.", "values": {"electronic_permittivity": 7.15, "refractive_index": 2.67, "principal_refractive_indices": [2.519, 2.676, 2.82], "birefringence": 0.301, "reflectance_below_the_gap": 0.208, "electronic_polarisability_Å3_per_formula_unit": 37.4, "electronic_permittivity_tensor": [[7.11, -0.49, -0.28], [-0.49, 6.66, 0.26], [-0.28, 0.26, 7.69]], "born_charges_e": [{"site": "Ag1", "mean": 0.97, "tensor": [[0.76, -0.4, 0.13], [-0.31, 0.71, -0.11], [-0.09, 0.02, 1.44]]}, {"site": "Ag2", "mean": 1.23, "tensor": [[1.33, -0.27, -0.16], [-0.33, 0.99, 0.11], [-0.07, -0.05, 1.36]]}, {"site": "Ba", "mean": 2.84, "tensor": [[2.86, 0.16, 0.17], [0.13, 2.91, -0.24], [0.18, -0.18, 2.76]]}, {"site": "Sn", "mean": 2.93, "tensor": [[2.86, 0.14, -0.18], [0.16, 2.91, 0.27], [-0.24, 0.3, 3.0]]}, {"site": "Te", "mean": -1.72, "tensor": [[-1.62, -0.08, 0.18], [-0.19, -1.34, 0.01], [0.06, 0.13, -2.19]]}, {"site": "Se1", "mean": -2.15, "tensor": [[-2.24, 0.33, 0.02], [0.31, -2.29, 0.18], [0.16, -0.05, -1.91]]}, {"site": "Se2", "mean": -2.01, "tensor": [[-1.54, -0.06, 0.17], [-0.02, -1.87, -0.04], [0.08, 0.08, -2.61]]}, {"site": "Se3", "mean": -2.1, "tensor": [[-2.42, 0.18, -0.33], [0.25, -2.03, -0.19], [-0.09, -0.25, -1.85]]}]}, "structure": {"cell": {"a": 6.677, "b": 6.653, "c": 6.817, "alpha": 114.74, "beta": 111.59, "gamma": 101.14}, "sites": [["Ag", "1a", 0, 0, 0], ["Ag", "1a", 0.3322, 0.3687, -0.0003], ["Ba", "1a", 0.6723, 0.1804, 0.4763], ["Sn", "1a", 0.1966, 0.7089, 0.5165], ["Te", "1a", 0.8056, 0.3228, 0.0826], ["Se", "1a", 0.1681, 0.0848, 0.5194], ["Se", "1a", 0.2069, 0.7188, 0.8975], ["Se", "1a", 0.554, 0.6612, 0.4856]], "relaxed_in": "r²SCAN+rVV10", "starting_structure": "a calculated one from the Open Quantum Materials Database"}, "ground_state": {"method": "r²SCAN+rVV10", "program": "dft", "energy_above_hull_meV_per_atom": 27, "magnetic_order": "none"}, "notes_on_the_results": {"notes": ["Where the gap without exact exchange is narrow or closed, as it is here, HSE06's electronic permittivity can be far off."]}, "run_times": {"this_property": ["HSE06 single point (8 atoms, 48 k-points): 30 s on 16 vCPUs (Intel Xeon).", "HSE06 DFPT permittivity and Born charges with their ground state (8 atoms, 48 k-points, 8×8×8 k-mesh for the field's response in a reduced basis, 2×2×2 k-mesh for the exact exchange in that response): 26 min on 32 vCPUs (Intel Xeon).", "Together these used 14 vCPU-hours."]}}